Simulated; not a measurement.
{"formula": "La4CuGa", "space_group": "P2_1/m", "property": "electric field gradients and quadrupole couplings", "method": {"name": "r²SCAN", "program": "dft", "known_error": "In our tests on 74 crystals, 83 quadrupole couplings of various elements lay typically 10% from the measured ones, and within 25% four times in five, though small ones can be far off."}, "notes": ["The gradients are for atoms at rest. Vzz is the tensor's principal value of largest size. A coupling is the size of eQVzz/h, for the isotope's tabulated quadrupole moment Q (Stone, IAEA, INDC(NDS)-0833, 2021). A site's number counts its element's sites in the structure's order.", "At La1, La2, La3 and Ga, a coarser mesh of k-points may change the gradient by up to a quarter, or by 0.04 × 10²¹ V/m² where it is small."], "caution": "Some of these results are doubtful; see the notes after them.", "structure": {"cell": {"a": 5.344, "b": 7.369, "c": 8.881, "beta": 98.98}, "sites": [["La", "2e", 0.1664, 0.25, 0.0501], ["La", "2e", 0.791, 0.25, 0.6192], ["La", "4f", 0.3282, 0.5201, 0.7197], ["Cu", "2e", 0.649, 0.25, 0.9455], ["Ga", "2e", 0.2252, 0.25, 0.4126]], "relaxed_in": "r²SCAN", "starting_structure": "a calculated one from the Alexandria database"}, "values": {"sites": {"La1": {"Vzz_1e21_V_per_m2": 7.45, "asymmetry": 0.06, "isotope": "139La", "quadrupole_coupling_size_MHz": 37.1, "highest_NQR_line_MHz": 7.95}, "La2": {"Vzz_1e21_V_per_m2": 2.99, "asymmetry": 0.32, "isotope": "139La", "quadrupole_coupling_size_MHz": 14.9, "highest_NQR_line_MHz": 3.16}, "La3": {"Vzz_1e21_V_per_m2": -7.1, "asymmetry": 0.87, "isotope": "139La", "quadrupole_coupling_size_MHz": 35.3, "highest_NQR_line_MHz": 6.95}, "Cu": {"Vzz_1e21_V_per_m2": 8.17, "asymmetry": 0.34, "Vzz_axis": "at 15° to its shortest bond (to La)", "isotope": "63Cu", "quadrupole_coupling_size_MHz": 43.4, "highest_NQR_line_MHz": 22.1}, "Ga": {"Vzz_1e21_V_per_m2": -2.14, "asymmetry": 0.72, "isotope": "69Ga", "quadrupole_coupling_size_MHz": 8.86, "highest_NQR_line_MHz": 4.8}}}, "ground_state": {"method": "r²SCAN", "program": "dft", "energy_above_hull_meV_per_atom": 45, "magnetic_order": "none"}, "notes_on_the_results": {"notes": ["By Löwdin's projections, Cu's d orbitals hold 9.67 electrons, and dxy + dx²−y² − (dxz + dyz)/2 − dz² is +0.04, with z along the axis of Vzz. These counts move charge from anions to cations, so they compare only between sites with like neighbours, and to about 0.03 electron. A positive imbalance makes Vzz more positive, but uneven p orbitals, which aren't counted, often outweigh it.", "Where the asymmetry is near 1, Vzz's sign and axis say little."]}, "run_times": {"this_property": ["r²SCAN single point with electric field gradients, 2 runs (12 atoms): 19 s (270 k-points) and 34 s (588 k-points) on 16 vCPUs (AMD EPYC).", "r²SCAN single point (12 atoms, 270 k-points): 29 s on 16 vCPUs (AMD EPYC).", "Together these used 22 vCPU-minutes."]}}